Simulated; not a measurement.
{"formula": "Ca2Ge7O16", "space_group": "P-4b2", "property": "Bader charges", "method": {"name": "r²SCAN, with Bader's analysis of the density", "program": "our DFT code", "known_error": "In our tests on over 100 crystals, our DFT code's and VASP's mean charges of an element differed by 0.01 e in the median, and by about 0.3 e at most, in perchlorates, where our DFT code's match a calculation with all the electrons."}, "notes": ["Sites are numbered by element in the order of the structure's list, and are given only where an element's atoms differ by 0.05 e or more.", "A Bader charge is not an oxidation state: in a salt it's usually smaller, and in an alloy it also counts how the atoms share the space.", "Our own script averages the atoms' charges, and gives any maximum of the density on a bond between two like atoms of a non-metal or metalloid to those atoms.", "The remaining notes are on the crystal's structure and ground state.", "The gap in r²SCAN is typically 20 to 30% too narrow, by our tests."], "structure": {"cell": {"a": 11.372, "c": 4.651}, "sites": [["Ca", "4g", 0.1648, 0.6648, 0], ["Ge", "2d", 0, 0.5, 0.5], ["Ge", "4g", 0.3664, 0.8664, 0], ["Ge", "8i", 0.0666, 0.1875, 0.4904], ["O", "8i", 0.001, 0.3833, 0.2519], ["O", "8i", 0.0279, 0.2805, 0.7759], ["O", "8i", 0.0678, 0.8598, 0.3387], ["O", "8i", 0.1698, 0.2343, 0.2312]], "relaxed_in": "r²SCAN", "starting_structure": "a measured one from the Crystallography Open Database"}, "values": {"mean_charges_e": {"Ca": 1.65, "Ge": 2.53, "O": -1.31}, "charges_of_unlike_sites_e": {"Ge1": 2.5, "Ge2": 2.58, "Ge3": 2.51}, "mean_basin_volumes_Å3": {"Ca": 12.0, "Ge": 7.0, "O": 14.1}}, "ground_state": {"method": "r²SCAN", "program": "our DFT code", "energy_above_hull_meV_per_atom": 2, "magnetic_order": "none"}, "run_times": {"this_property": ["Our DFT code, r²SCAN single point with Bader charges (50 atoms, 72 k-points): 26 s on 16 vCPUs (AMD EPYC)."]}}